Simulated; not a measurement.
{"formula": "Hf5AuSb3", "space_group": "P6_3/mcm", "property": "Mössbauer parameters", "of": {"nucleus": "121Sb"}, "method": {"name": "r²SCAN", "program": "dft", "known_error": "In our tests its isomer shifts missed 16 measured ones by 0.5 mm/s on average, and its quadrupole couplings missed 83 measured ones of various elements, three of them Sb's, by 10% in the median."}, "notes": ["The parameters are for atoms at rest. Velocities are for the γ ray of 37.13 keV. The coupling is eQVzz, for the ground level's tabulated quadrupole moment Q of −543 mb (Stone, IAEA, INDC(NDS)-0833, 2021).", "The isomer shift is against InSb, from the density at the nucleus by a straight line that is fitted to the measured shifts of 16 sites. In our tests that line put InSb itself at +0.47 mm/s, and not at zero. How well it ranks similar crystals hasn't been tested.", "Spin–orbit coupling is left out, which can move the gradients at and beside Hf, Au and Sb. In our tests it moved some heavy elements' by next to nothing, and Bi's in Bi₂Se₃ by over half."], "structure": {"cell": {"a": 8.646, "c": 5.798}, "sites": [["Hf", "4d", "1/3", "2/3", 0], ["Hf", "6g", 0.277, 0, 0.25], ["Au", "2b", 0, 0, 0], ["Sb", "6g", 0.6167, 0, 0.25]], "relaxed_in": "r²SCAN", "starting_structure": "a guess, made by putting other elements into another crystal's structure, and relaxing or resizing it with learned potentials"}, "values": {"sites": {"Sb": {"isomer_shift_mm_per_s": 2.08, "quadrupole_coupling_mm_per_s": 0.98, "Vzz_1e21_V_per_m2": -2.24, "asymmetry": 0.18, "Vzz_axis": "at right angles to c (towards a neighbouring Hf)"}}}, "ground_state": {"method": "r²SCAN", "program": "dft", "energy_above_hull_meV_per_atom": 0, "magnetic_order": "none"}, "notes_on_the_results": {"notes": ["By Löwdin's projections, Sb's valence shell holds 1.44 s and 3.63 p electrons, of which the p orbital along the axis of Vzz holds 1.22 electrons, and the two across it 1.20 each on average. These counts move charge from anions to cations, so they compare only between sites with like neighbours, and to about 0.03 electron. In our tests an imbalance of under 0.2 electron followed the gradient poorly. In a few test crystals an s electron was worth about −19 mm/s of shift, and a p electron +1."]}, "run_times": {"this_property": ["r²SCAN single point with electric field gradients, 2 runs (18 atoms): 32 s (324 k-points) and 39 s (704 k-points) on 16 vCPUs (Intel Xeon).", "r²SCAN single point (18 atoms, 324 k-points): 22 s on 16 vCPUs (AMD EPYC).", "Together these used 25 vCPU-minutes."]}}